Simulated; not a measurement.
{"formula": "Hf3Co2IrGa3", "space_group": "P-62m", "property": "relaxed structure and formation energy", "method": {"name": "r²SCAN", "program": "dft", "known_error": "On magnetic metals in our tests, it missed measured formation enthalpies by 0.08 eV per atom and volumes by 2% on average. Its competing phases and elements may have used any of our builds. Put on one zero, their energies agreed within 0.13 meV per atom in nine of ten, but about one magnetic run in fifty ended in another state."}, "notes": ["A learned potential took the relaxation's first steps, and DFT finished it. No distortion of lower symmetry was looked for, except any that an order of spins or orbitals brings, so the crystal may be unstable against one.", "The values with spin–orbit coupling rest on a further run, with no atom moved and the spins started along c. All the others leave it out.", "The hull is built from a list of measured and predicted phases of these elements, in the same method. Most of those were relaxed by a learned potential and then loosely by DFT, which in a few left the potential's cell as it was.", "In our tests the cohesive energies of 22 transition metals missed by 0.4 eV per atom on average, and a compound carries its elements' errors in proportion.", "The states at the Fermi level are averaged over about 0.1 eV.", "Our list of phases has no other structure of this formula, so none was compared.", "r²SCAN puts the magnetic metals Cr, Fe and Co too low in energy beside many of their compounds, so one that has been made can seem unstable, most of all where that element is among its competing phases. In our tests, the formation energies of CoSb, Co₂P, Zr₂Co, HfCo₂, FeGe, FeSi and Cr₃Si lay about 0.1 to 0.2 eV per atom above measured ones, but those of Pt's alloys with Cr or Fe (CrPt₃, FePt, FePt₃ and Fe₃Pt) lay about as far below.", "r²SCAN can give a metal moments that are too large, or that the real one lacks, and can choose the wrong order."], "values": {"formation_energy_eV_per_atom": -0.614, "energy_above_hull_meV_per_atom": 36, "cohesive_energy_eV_per_atom": 5.52, "band_gap_eV": 0.0, "states_at_fermi_level_per_eV_per_atom": 0.67, "unenhanced_sommerfeld_coefficient_mJ_per_K2_per_mol_of_atoms": 1.58, "density_g_per_cm3": 12.39, "volume_Å3_per_atom": 15.71, "magnetic_order": "ferrimagnetic", "kind_of_order_is_decided_in_this_method": true, "net_moment_μB_per_formula_unit": 0.27, "formation_energy_with_spin_orbit_eV_per_atom": -0.616, "band_gap_with_spin_orbit_eV": 0.0, "states_at_fermi_level_with_spin_orbit_per_eV_per_atom": 0.63, "dimensions_of_bonding": 3, "is_polar": false, "nearest_neighbours_Å": {"Co–Ga": 2.56, "Ir–Ga": 2.57, "Hf–Co": 2.71}, "neighbours": {"Hf": "4 Co at 2.71 Å, 6 Ga (2 at 2.80 and 4 at 2.98 Å), 1 Ir at 2.80 Å and 2 Hf at 3.27 Å", "Co": "3 Ga at 2.56 Å and 6 Hf at 2.71 Å", "Ir": "6 Ga at 2.57 Å and 3 Hf at 2.80 Å", "Ga": "2 Co at 2.56 Å, 2 Ir at 2.57 Å and 6 Hf (2 at 2.80 and 4 at 2.98 Å)"}, "shortest_distances_of_other_pairs_Å": {"Co–Co": 3.27, "Ir–Ir": 3.27, "Ga–Ga": 3.27}, "lowest_mixture_of_other_formulas": [{"formula": "HfCoGa", "space_group": "P-62m", "share_of_atoms": 0.667, "formation_energy_eV_per_atom": -0.513, "structure_is_from": "the Materials Project"}, {"formula": "HfIrGa", "space_group": "P-62m", "share_of_atoms": 0.333, "formation_energy_eV_per_atom": -0.924, "structure_is_by_analogy": true}], "energy_above_that_mixture_meV_per_atom": 36}, "structure": {"cell": {"a": 7.07, "c": 3.265}, "sites": [["Hf", "3f", 0.3966, 0, 0], ["Co", "2d", "1/3", "2/3", 0.5], ["Ir", "1a", 0, 0, 0], ["Ga", "3g", 0.7187, 0, 0.5]], "relaxed_in": "r²SCAN", "before_relaxation": {"source": "a calculated one from the Open Quantum Materials Database", "space_group": "P-62m", "cell": {"a": 6.97, "c": 3.4}, "sites": [["Hf", "3f", 0.4031, 0, 0], ["Co", "2d", "1/3", "2/3", 0.5], ["Ir", "1a", 0, 0, 0], ["Ga", "3g", 0.7245, 0, 0.5]]}}, "notes_on_the_results": {"notes": ["The formation energy is relative to hcp Hf, ferromagnetic fcc Co (lower in r²SCAN than its usual form), fcc Ir and α-Ga."]}, "run_times": {"relaxation_and_ground_state": ["The learned potential PET-OMat, first guess at the structure, which DFT may not use (9 atoms): 12 s on 4 vCPUs (AMD EPYC).", "r²SCAN single point, 6 runs (9 atoms): from 15 s (112 k-points, spin-polarised) to 54 s (735 k-points, spin-polarised) on 4 vCPUs (AMD EPYC), summing to 3.2 min.", "r²SCAN single point, 5 runs (spin-polarised): from 19 s (9 atoms, 735 k-points) to 1.8 min (36 atoms, 108 k-points, light settings) on 16 vCPUs (AMD EPYC), summing to 5.3 min.", "r²SCAN relaxation, 4 runs (9 atoms, spin-polarised): from 21 s (324 k-points, 5 steps) to 26 s (735 k-points, 4 steps) on 16 vCPUs (AMD EPYC), summing to 96 s.", "r²SCAN single point, 4 runs (18 atoms, spin-polarised, light settings): from 1.9 min (6×6×6 k-mesh) to 7.7 min (216 k-points) on 16 vCPUs (AMD EPYC), summing to 21 min.", "r²SCAN single point with band energies (9 atoms, 735 k-points, bands at 210 k-points, spin-polarised): 35 s on 16 vCPUs (AMD EPYC).", "r²SCAN single point with density of states (9 atoms, 144 k-points, 1,152-point k-mesh for the density of states, spin-polarised): 15 s on 16 vCPUs (AMD EPYC).", "r²SCAN+SOC single point with density of states (9 atoms, 144 k-points, 1,152-point k-mesh for the density of states): 43 s on 16 vCPUs (AMD EPYC).", "Together these used 8.1 vCPU-hours."]}}